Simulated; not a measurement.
{"formula": "C13H11Br2NO", "space_group": "P-1", "property": "Bader charges", "method": {"name": "r²SCAN+rVV10, with Bader's analysis of the density", "program": "our DFT code", "known_error": "In our tests on over 100 crystals, our DFT code's and VASP's mean charges of an element differed by 0.01 e in the median, and by about 0.3 e at most, in perchlorates, where our DFT code's match a calculation with all the electrons."}, "notes": ["Sites are numbered by element in the order of the structure's list, and are given only where an element's atoms differ by 0.05 e or more.", "A Bader charge is not an oxidation state: in a salt it's usually smaller, and in an alloy it also counts how the atoms share the space.", "Our own script averages the atoms' charges, and gives any maximum of the density on a bond between two like atoms of a non-metal or metalloid to those atoms."], "caution": "The crystal's structure or ground state is in some doubt; see the notes after the results.", "values": {"mean_charges_e": {"C": 0.08, "H": 0.21, "O": -1.24, "N": -1.37, "Br": -0.39}, "charges_of_unlike_sites_e": {"C1": -0.01, "C2": 0.0, "C3": 0.45, "C4": 0.03, "C5": 0.34, "C6": -0.12, "C7": 0.04, "C8": 0.0, "C9": 0.03, "C10": 0.34, "C11": -0.01, "C12": 0.01, "C13": -0.01, "H1": 0.15, "H2": 0.17, "H3": 0.07, "H4": 0.16, "H5": 0.12, "H6": 0.58, "H7": 0.13, "H8": 0.09, "H9": 0.12, "H10": 0.58, "H11": 0.13, "Br1": -0.04, "Br2": -0.74}, "mean_basin_volumes_Å3": {"C": 10.4, "H": 5.1, "O": 20.1, "N": 11.2, "Br": 38.0}}, "structure": {"cell": {"a": 7.06, "b": 9.553, "c": 10.225, "alpha": 68.73, "beta": 85.63, "gamma": 68.76}, "sites": [["C", "2i", 0.0887, 0.1386, 0.1963], ["C", "2i", 0.1241, 0.017, 0.3239], ["C", "2i", 0.1316, 0.2234, 0.9454], ["C", "2i", 0.1585, 0.1015, 0.0747], ["C", "2i", 0.1668, 0.32, 0.7013], ["C", "2i", 0.2263, 0.8551, 0.3344], ["C", "2i", 0.2233, 0.2941, 0.5802], ["C", "2i", 0.2594, 0.9369, 0.0857], ["C", "2i", 0.292, 0.8126, 0.22], ["C", "2i", 0.2887, 0.0325, 0.8327], ["C", "2i", 0.3127, 0.1352, 0.5809], ["C", "2i", 0.3205, 0.9074, 0.9621], ["C", "2i", 0.3452, 0.0078, 0.7045], ["H", "2i", 0.0084, 0.2629, 0.1867], ["H", "2i", 0.0563, 0.3493, 0.9305], ["H", "2i", 0.0754, 0.0443, 0.4174], ["H", "2i", 0.0979, 0.4368, 0.7105], ["H", "2i", 0.2019, 0.3955, 0.4826], ["H", "2i", 0.2865, 0.4747, 0.961], ["H", "2i", 0.3664, 0.688, 0.2293], ["H", "2i", 0.3546, 0.1185, 0.4819], ["H", "2i", 0.3957, 0.7852, 0.9642], ["H", "2i", 0.4079, 0.5317, 0.8358], ["H", "2i", 0.4168, 0.8837, 0.7111], ["O", "2i", 0.2914, 0.4968, 0.86], ["N", "2i", 0.1956, 0.1916, 0.8276], ["Br", "2i", 0.2738, 0.6966, 0.5173], ["Br", "2i", 0.2964, 0.4174, 0.2017]], "relaxed_in": "r²SCAN+rVV10", "starting_structure": "a measured one from the Crystallography Open Database"}, "ground_state": {"method": "r²SCAN+rVV10", "program": "our DFT code", "energy_above_hull_meV_per_atom": 209, "magnetic_order": "none"}, "notes_on_the_results": {"notes": ["The remaining notes are on the crystal's structure and ground state.", "Its volume ends 6% smaller than in the measured structure from which it began. The calculation leaves out thermal and zero-point expansion.", "In our tests on crystals of molecules, so narrow a gap in r²SCAN+rVV10 was typically 25 to 40% narrower than HSE06's, which may itself be too narrow."]}, "run_times": {"this_property": ["Our DFT code, r²SCAN+rVV10 single point with Bader charges (56 atoms, 80 k-points): 37 s on 16 vCPUs (AMD EPYC)."]}}